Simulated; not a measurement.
{"formula": "PbCrO4", "space_group": "P2_1/c", "property": "relaxed structure and ground state", "method": {"name": "r²SCAN+D4", "program": "dft", "in_general": "The crystal is relaxed with density functional theory in a plane-wave PAW code, using r²SCAN+D4, with spin. That is r²SCAN, a meta-GGA functional, with the D4 correction for dispersion forces. DFT starts from a learned potential's guess (PET-MAD or PET-OMat) where that lies near the starting structure, and from the starting structure too where the guess goes far. A few collinear magnetic orders are tried wherever a moment survives, and the relaxation keeps the starting symmetry unless such an order lowers it. All this is at 0 K, for perfectly ordered crystals, without zero-point energy, spin–orbit coupling or a Hubbard U. D4 adds an attraction between pairs of atoms, whose strength goes by their elements, their numbers of neighbours and their estimated charges, and a term for triples. For many elements the pairs' strength can change abruptly with the number of neighbours, which put steps of up to 40 meV per atom in the energies of their measured crystals as we scaled the cells. Such steps turned up with Be, Na, Mg, K, Ca, Cr, Mn, Fe, Co, Ni, Rb, Sr, Tc, Ru, Pd, In, Sn, Cs, Ba, Eu, Re, Os, Tl and Pb, though seldom with some of them. Smaller ones, of up to about 7 meV per atom, also turned up with some of the other elements, most often Mo and W.", "caveats": ["Spin–orbit coupling, which is left out, may narrow this gap. In our tests on 186 insulators with lead, pooled over methods from PBE and r²SCAN to hybrids and G₀W₀, it took 0.3 eV off the gap in the median, and up to 1.4."]}, "notes": ["The dispersion term of r²SCAN+D4 can change abruptly with an atom's number of neighbours. As we scaled measured crystals' cells, this put steps of up to 41 meV per atom in the energies of some with Cr, and of up to 13 meV per atom in the energies of some with Pb. We didn't check this crystal or its elements' references for such a step. One could make its cell and energy wrong."], "values": {"volume_Å3_per_atom": 14.67, "density_g_per_cm3": 6.1, "formation_energy_eV_per_atom": -1.809, "band_gap_eV": 2.08, "least_direct_gap_eV": 2.17, "magnetic_order": "none"}, "structure": {"cell": {"a": 6.847, "b": 7.413, "c": 8.76, "beta": 127.67}, "sites": [["Pb", "4e", 0.1744, 0.1421, 0.2807], ["Cr", "4e", 0.3223, 0.6646, 0.2015], ["O", "4e", 0.1438, 0.6563, 0.627], ["O", "4e", 0.1984, 0.5076, 0.2497], ["O", "4e", 0.3442, 0.6007, 0.0315], ["O", "4e", 0.3961, 0.2116, 0.1119]], "relaxed_in": "r²SCAN+D4", "starting_structure": "a measured one from the Crystallography Open Database", "before_relaxation": {"space_group": "P2_1/c", "cell": {"a": 6.799, "b": 7.438, "c": 8.727, "beta": 127.11}, "sites": [["Pb", "4e", 0.1756, 0.1455, 0.2787], ["Cr", "4e", 0.3192, 0.6636, 0.2011], ["O", "4e", 0.1355, 0.6575, 0.6245], ["O", "4e", 0.1964, 0.5042, 0.2538], ["O", "4e", 0.3437, 0.5999, 0.0295], ["O", "4e", 0.396, 0.2141, 0.1141]]}}, "measured": ["Measured at an unlisted temperature: a = 6.799 Å, b = 7.438 Å, c = 8.727 Å and β = 127.11° (Effenberger and Pertlik, Zeitschrift für Kristallographie, 1986; COD 9015975). The relaxed volume is the same. In the measured cell, the relaxed fractional coordinates put every atom within 0.06 Å of its measured place."], "notes_on_the_results": {"notes": ["Relaxed PbCrO₄: space group P2_1/c, 24 atoms in the primitive cell, 14.67 Å³ per atom, 6.10 g/cm³", "Neighbours: Pb has 8 O at 2.51 to 2.83 Å [1 more O at 3.13 Å]. Cr has 4 O (1 at 1.63, 1 at 1.64 and 2 at 1.65 Å) [CrO₄ tetrahedron, angles 105 to 112°]. O1 has 1 Cr at 1.65 Å and 2 Pb at 2.53 and 2.83 Å. O2 has 1 Cr at 1.64 Å and 2 Pb at 2.60 and 2.74 Å. O3 has 1 Cr at 1.65 Å and 2 Pb at 2.51 and 2.65 Å. O4 has 1 Cr at 1.63 Å and 2 Pb at 2.55 and 2.74 Å. The shortest Pb–Cr distance is 3.36 Å.", "Formation energy: −1.809 eV per atom, from fcc Pb (space group Fm-3m), antiferromagnetic bcc Cr (space group Im-3m) and O₂ molecules.", "Magnetism: no moments survive from a start with parallel spins.", "Band gap (r²SCAN+D4): 2.08 eV, indirect, from a point near k = (0.45, 0, −0.29) to the zone-boundary point k = (0.5, 0, 0). The least direct gap is 2.17 eV, at a point near k = (0.49, 0.02, −0.17). Spin–orbit coupling, which is left out, may narrow this gap. In our tests on 186 insulators with lead, pooled over methods from PBE and r²SCAN to hybrids and G₀W₀, it took 0.3 eV off the gap in the median, and up to 1.4. Here k is in the reciprocal axes of the conventional cell."]}, "run_times": {"this_calculation": ["The learned potential PET-OMat, first guess at the structure, which DFT may not use (24 atoms): 9 s on 4 vCPUs (AMD EPYC).", "r²SCAN+D4 single point (24 atoms, 36 k-points, spin-polarised): 41 s on 16 vCPUs (Intel Xeon).", "r²SCAN+D4 relaxation, 2 runs (24 atoms): 44 s (120 k-points, 2 steps) and 2.8 min (36 k-points, 18 steps) on 16 vCPUs (Intel Xeon).", "r²SCAN+D4 single point with band energies, 3 runs (24 atoms, 36 k-points): from 8 s (bands at 15 k-points) to 24 s (bands at 90 k-points) on 16 vCPUs, summing to 55 s.", "Together these used 82 vCPU-minutes."]}}